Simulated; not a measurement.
{"step": "Ta((CH3)3CN)(N(CH3)2)3(NH2)* + H* → Ta((CH3)3CN)(N(CH3)2)2(NH2)* + HN(CH3)2*", "face": "ε-TaN(10-11)", "about": "Part of a network of reactions for the thermal atomic layer deposition of TaN on itself. The slab was cut from the crystal at rev-vdW-DF2's lattice (a = 5.210, c = 2.913 Å), and is 9.2 Å thick, with its lowest 58% of atoms held and N outermost. In rev-vdW-DF2 it had the lowest surface energy of 12 endings with the film's own formula, of 4 low-index faces that aren't polar, each in its smallest cell. In rev-vdW-DF2's tests of this slab with Cl, CO and an adatom, a finer k-mesh than the energies' moved an energy of adsorption by up to 0.02 eV (0.7%), a wider cell (where the site was the same) by 0.006 eV (0.3%), and more held layers by 0.03 eV (1.1%), where the percentages are of those energies' mean size. Vibrations are taken on a rigid slab, so by the reduced mass the stretch of a bond to one of its N, other than H's, can be a quarter or more too low. The film is taken to be this form of the crystal, though it may grow in another, or be amorphous.", "method": "Plane-wave PAW DFT in our DFT code. rev-vdW-DF2 made the structures and vibrations, from starts that learned potentials proposed, and r²SCAN+rVV10, optB88-vdW and RPBE are single points on those structures. optB88-vdW is close kin to rev-vdW-DF2, so their agreement shows little, and RPBE has no dispersion, so it binds large fragments too weakly. A star marks what is adsorbed. Each fragment is alone in its cell on a clean face, where a film that grows is crowded and rough. Energies are electronic, with no zero-point energy unless they say so. The slab is Ta84N84, with its lowest 98 atoms held, in a cell of 1.96 nm² by 27.5 Å, with a dipole correction. Its k-mesh is 2×2 shifted for structures and 2×2 shifted for energies, which are extrapolated from a Gaussian smearing of 0.2 eV. Each energy had a search for lower electronic states. rev-vdW-DF2's also tested for a magnet, and the other methods have spin only where it found one. Wavenumbers are with the slab held still, so by the reduced mass the stretch of a bond to one of its atoms is too low, by up to about half where that atom is much the lighter. Reactants and products are each at their lowest found, and apart, from runs that aren't among those timed here. Atoms count as bonded within 1.22 times the sum of their covalent radii plus 0.1 Å, and hollows of different stacking aren't told apart.", "search": "The learned potential PET-MAD began 36 scans and 80 guesses with the bonds half made, and refined the lowest. Another learned potential climbed from 32 copies of the lowest tops. DFT tried 4 of the lowest paths, and a lower one may exist. Moves between sites and conformers are taken to be faster than the step. One calculator jumped between all these structures, which is the likely cause of any warning on its trajectory's energy.", "known_errors": ["Against 15 barriers of small molecules on Ru, Rh, Ir and NiAl, derived from measurements (three are those of functionals that match molecular beams, one of them RPBE), the mean absolute error was 0.41 eV (46% of the mean size) in rev-vdW-DF2, 0.50 (55%) in r²SCAN+rVV10, 0.35 (39%) in optB88-vdW and 0.16 (18%) in RPBE. On average rev-vdW-DF2 put the 7 from the gas 0.56 eV (77%) too low, the 5 splittings on the surface 0.29 eV (31%) too low and the 3 recombinations 0.28 eV (22%) too high. In rev-vdW-DF2, 29 differences between them of over 0.2 eV (0.87 on average) were 58% off, and 86% had the right sign. So rev-vdW-DF2 missed our pass mark (0.2 eV and 25%, with differences under 50% off and 85% right in sign). RPBE met it. Trends between faces are barely tested. No measured case had a halogen, a precursor or a large ligand, or was on Mo or a silicide.", "In all 26 whole reactions that were checked against tabulated enthalpies (of metal halides, carbonyls and RuO₄), all four methods put the way from the gaseous precursor to the film too far uphill, by a mean 1.6 to 1.9 eV a molecule (47% to 57% of the mean size). Their spread doesn't show this error, and how it's shared among the steps is unknown.", "A random 162 steps were searched again on PET-MAD alone, about three times as hard and from another seed. In rev-vdW-DF2 its top was over 0.1 eV lower (about 14% of a typical barrier) in 24, and that much higher in 11. Only 10 of the lower ones were converged saddles that lead to the products, and those were at most 0.5 eV lower.", "As a test of the program alone, VASP made r²SCAN+rVV10 single points on the same structures for 1099 steps of smaller fragments without spin. Its barriers differed from our DFT code's by a mean 0.004 eV (0.6% of their mean size), and by at most 0.03."], "outcome": "On the lowest proposed path DFT couldn't converge this step's saddle, so the barrier is only an estimate, which may be too high or too low. The top is no stationary point: DFT relaxed it with its reacting coordinates held where PET-MAD's path was highest, and with springs on any other bond within the adsorbate that was about to part. Its distances from the slab were held too, as a first relaxation slid away from that point or was otherwise unsound. ", "reaction_energy_eV": {"rev-vdW-DF2": -1.11, "r²SCAN+rVV10": -1.12, "optB88-vdW": -1.14, "RPBE": -1.35, "range": "0.24 eV, 20% of their mean size (0.03 eV without RPBE)", "signs": "agree"}, "in_rev-vdW-DF2": {"apart": {"Ta((CH3)3CN)(N(CH3)2)3(NH2)*": "Ta to 1 N and 2 Ta; N to 1 Ta (×2); H to 1 Ta; N to 2 Ta", "H*": "H to 2 Ta", "Ta((CH3)3CN)(N(CH3)2)2(NH2)*": "Ta to 1 N and 4 Ta; N to 1 Ta (×3)", "HN(CH3)2*": "N to 1 Ta"}, "at_the_top": {"bonds_to_the_slab_Å": {"Ta1–N(s)": [2.09], "Ta1–Ta(s)": [2.94], "N20–Ta(s)": [2.4], "N38–Ta(s)": [2.22], "C39–Ta(s)": [2.72], "H42–Ta(s)": [2.16], "N43–Ta(s)": [2.21, 2.27], "H46–Ta(s)": [1.97, 2.03]}, "own_bonds_Å": {"C2–C6": 1.54, "C6–C7": 1.54, "C6–C11": 1.54, "Ta1–N15": 1.79, "C6–N15": 1.44, "Ta1–N20": 2.08, "C16–N20": 1.49, "N20–C21": 1.48, "Ta1–N29": 2.03, "C25–N29": 1.46, "N29–C30": 1.46, "C34–N38": 1.44, "N38–C39": 1.44, "C39–H42": 1.16, "Ta1–N43": 2.62}, "bader_charge_e": -1.08, "bader_charges_e": {"Ta1": 2.33, "C2": 0.03, "C6": 0.41, "C7": 0.03, "C11": 0.03, "N15": -1.2, "C16": 0.29, "N20": -1.16, "C21": 0.28, "C25": 0.33, "N29": -1.14, "C30": 0.33, "C34": 0.34, "N38": -1.13, "C39": 0.25, "N43": -1.3}, "work_function_eV": {"clean": 4.27, "with_it": 3.48}, "d_band_centre_of_the_bonded_atoms_when_clean_eV": 0.91, "largest_move_of_a_slab_atom_Å": 0.22, "wavenumbers_cm-1": "23i 42 50 51 60 66 75 99 104 109 129 134 158 166 171 179 189 191 198 214 222 241 253 259 264 272 273 275 284 296 306 322 330 336 350 352 369 393 440 445 473 475 506 522 545 548 553 637 745 747 796 886 895 909 910 931 950 968 996 1004 1006 1014 1032 1044 1066 1067 1081 1090 1103 1120 1122 1134 1142 1192 1193 1195 1206 1210 1223 1248 1302 1320 1337 1364 1366 1376 1385 1388 1401 1409 1409 1410 1411 1416 1419 1425 1428 1432 1434 1436 1438 1442 1445 1445 1448 1456 1459 1511 1517 2308 2788 2858 2865 2866 2876 2877 2884 2890 2901 2906 2910 2923 2938 2942 2948 2961 2978 2979 3005 3011 3015 3020 3027 3035 3039 3071 3291 3409"}}, "notes": ["Whatever has over nine atoms other than H is in a wider cell than the rest. Each energy is taken against its own cell's clean slab.", "Past the top further bonds part, to give Ta((CH3)3CN)(N(CH3)2)2* + HN(CH3)2* + NH2*, so the path doesn't end at the equation's products, and any backward rate follows only from detailed balance."], "run_times": ["a search for a fragment's poses with the learned potential PET-MAD (213 atoms): 3,074 s on 16 vCPUs (AMD EPYC).", "a search for a step's saddles with the learned potential PET-MAD (214 atoms): 13,904 s on 16 vCPUs (Intel Xeon).", "rev-vdW-DF2 search for a saddle and its ends in our DFT code, with the learned potential PET-MAD choosing the steps (214 atoms): 23,419 s on 16 vCPUs (AMD EPYC).", "rev-vdW-DF2 relaxation of a slab in our DFT code (168 atoms): 202 s on 16 vCPUs (Intel Xeon).", "a run of our DFT code that needed more memory, 2 runs (168 to 214 atoms): 312 to 440 s each on 16 vCPUs (AMD EPYC, Intel Xeon).", "rev-vdW-DF2 single point on a slab in our DFT code, with a search for lower electronic states, 2 runs (168 to 214 atoms): 749 to 890 s each on 32 vCPUs (AMD EPYC).", "r²SCAN+rVV10 single point on a slab in our DFT code, with a search for lower electronic states, 2 runs (168 to 214 atoms): 708 to 1,000 s each on 16 vCPUs (AMD EPYC, Intel Xeon).", "optB88-vdW single point on a slab in our DFT code, with a search for lower electronic states, 2 runs (168 to 214 atoms): 221 to 496 s each on 16 vCPUs (AMD EPYC, Intel Xeon).", "RPBE single point on a slab in our DFT code, with a search for lower electronic states, 2 runs (168 to 214 atoms): 312 to 431 s each on 16 vCPUs (Intel Xeon).", "rev-vdW-DF2 single point on a slab in our DFT code, with a search for lower electronic states (168 atoms): 192 s on 16 vCPUs (AMD EPYC).", "searches for saddles and their ends with a learned potential, and not DFT (214 atoms): 31 s on one shared H100.", "rev-vdW-DF2 relaxation of a held top in our DFT code, with the learned potential PET-MAD choosing the steps (214 atoms): 1,321 s on 16 vCPUs (Intel Xeon).", "rev-vdW-DF2 force constants of an adsorbate by finite differences in our DFT code, 8 runs (214 atoms): 4,179 to 8,258 s each on 16 vCPUs (AMD EPYC, Intel Xeon)."]}